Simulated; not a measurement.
{"formula": "TiNbMoZn", "space_group": "P4mm", "property": "electric field gradients and quadrupole couplings", "method": {"name": "r²SCAN", "program": "dft", "known_error": "In our tests on 74 crystals, 83 quadrupole couplings of various elements lay typically 10% from the measured ones, and within 25% four times in five, though small ones can be far off."}, "notes": ["The gradients are for atoms at rest. Vzz is the tensor's principal value of largest size. A coupling is the size of eQVzz/h, for the isotope's tabulated quadrupole moment Q (Stone, IAEA, INDC(NDS)-0833, 2021)."], "caution": "Some of these results are doubtful; see the notes after them.", "structure": {"cell": {"a": 3.26, "c": 6.026}, "sites": [["Ti", "1a", 0, 0, 0], ["Nb", "1a", 0, 0, 0.4875], ["Mo", "1b", 0.5, 0.5, 0.2459], ["Zn", "1b", 0.5, 0.5, 0.7536]], "relaxed_in": "r²SCAN", "starting_structure": "a calculated one from the Alexandria database"}, "values": {"sites": {"Ti": {"Vzz_1e21_V_per_m2": 0.78, "asymmetry": 0.0, "isotope": "49Ti", "quadrupole_coupling_size_MHz": 4.66, "highest_NQR_line_MHz": 0.999}, "Nb": {"Vzz_1e21_V_per_m2": 4.41, "asymmetry": 0.0, "Vzz_axis": "along c (towards a neighbouring Ti)", "isotope": "93Nb", "quadrupole_coupling_size_MHz": 34.1, "highest_NQR_line_MHz": 5.68}, "Mo": {"Vzz_1e21_V_per_m2": 3.91, "asymmetry": 0.0, "isotope": "95Mo", "quadrupole_coupling_size_MHz": 2.08, "highest_NQR_line_MHz": 0.624}, "Zn": {"Vzz_1e21_V_per_m2": -2.87, "asymmetry": 0.0, "isotope": "67Zn", "quadrupole_coupling_size_MHz": 8.46, "highest_NQR_line_MHz": 2.54}}}, "ground_state": {"method": "r²SCAN", "program": "dft", "energy_above_hull_meV_per_atom": 37, "magnetic_order": "none"}, "notes_on_the_results": {"notes": ["By Löwdin's projections, Nb's d orbitals hold 4.52 electrons, and dxy + dx²−y² − (dxz + dyz)/2 − dz² is 0.00, with z along the axis of Vzz. These counts move charge from anions to cations, so they compare only between sites with like neighbours, and to about 0.03 electron. A positive imbalance makes Vzz more positive, but uneven p orbitals, which aren't counted, often outweigh it.", "At Ti, Mo and Zn, a coarser mesh of k-points may change the gradient by up to a quarter, or by 0.04 × 10²¹ V/m² where it is small."]}, "run_times": {"this_property": ["r²SCAN single point with electric field gradients (4 atoms, 14,976 k-points): 22 s on 16 vCPUs (AMD EPYC).", "r²SCAN single point with electric field gradients (4 atoms, 6,084 k-points): 34 s on 4 vCPUs (AMD EPYC).", "r²SCAN single point (4 atoms, 3,200 k-points): 37 s on 4 vCPUs (Intel Xeon).", "Together these used 11 vCPU-minutes."]}}